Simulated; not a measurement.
{"material": "amorphous Ta₀.₉Al₀.₁O₂.₄ on GaN", "family": "amorphous insulators on GaN and silicon carbide", "design": {"channel": "GaN", "host": "Ta", "guest": "Al", "share": 0.1, "nitrogen": 0}, "what": "one periodic stack of amorphous Ta₀.₉Al₀.₁O₂.₄ and GaN(0001), with two interfaces", "formula": "Al3Ga120Ta27H18N120O81", "method": "Quenched from the melt with the learned potential PET-MAD, and partly relaxed in r²SCAN with the channel's inner planes held. The barriers use this stack's line-up, HSE06 edges for the channel, and dielectric-dependent PBE0 edges for the vibrating glass. The channel is two mirrored halves, whose backs are capped with hydrogen and face each other across a gap.", "check_against_measurements": {"summary": "Barriers for holes were compared with 18 photoemission values from three groups, mostly of simple oxides on GaN. A change of insulator within one group's values was 0.63 eV off, against 1.03 eV for predicting no change, but among the metal oxides alone it was hardly better than predicting no change. Barriers for electrons failed the same check (1.6 eV off, no better than no change), and oxynitrides, the interface's own dipole and the other properties are unchecked.", "properties": {"barrier for holes": {"bar": "missed, with an error in a change of 0.63 eV, where 0.5 was allowed and predicting no change gives 1.03", "least_change_taken_as_resolved": "0.65 eV"}}, "failed": {"barrier for electrons": "an error in a change of 1.63 eV, against a bar of 0.50 and 1.60 for predicting no change"}}, "known_limit": "Against 12 measured cases on GaN and SiC, ten of this method's conduction edges were within about 0.8 eV, as often high as low. MgO's was about 3 eV too low, and that of an oxide of Al and Ti 1.5 eV too high. So a change in the barrier for electrons between insulators was no better than predicting none.", "caveats": ["By our own rule, a cell is partly crystallised if its cations' strongest Bragg peak is over half a perfect crystal's. Glassy ones have 0.15 to 0.4 of it, and some lie between.", "The hybrid's gaps of these glasses can miss those of real films by about 2 eV either way. Silica's is 9.9 eV against a measured 8.9 (Afanas'ev and Stesmans, 2000), and MgO's barriers on GaN are 2.3 eV for holes and 0.1 for electrons, against a measured 1.2 and 2.8 (Supardan and colleagues, 2019)."], "against_photoemission": "This very pair wasn't compared. In the check's Ta₂O₅ on GaN, the insulator's conduction edge over the channel's valence edge is 0.78 eV above one group's measured value, and the barrier for holes is 0.44 eV above one group's measured value. This design may miss by another amount.", "quench_ps": 13.8, "partly_crystallised": false, "strongest_bragg_peak_of_the_cations": 0.233, "barriers_ev": {"electrons": 0.83, "holes": 1.763}, "r2scan_gap_at_one_k_point_ev": 0.879, "largest_force_left_ev_angstrom": 0.086, "structure_from_learned_potential": {"lattice_angstrom": [[9.567, 5.524, 0.0], [-9.567, 5.524, 0.0], [0.0, 0.0, 48.581]], "sites_fractional": [["Ga", 0.9992, 0.5006, 0.5777], ["Ga", 0.1625, 0.8313, 0.5769], ["Ga", 0.0029, 0.0026, 0.575], ["Ga", 0.1667, 0.3348, 0.5759], ["Ga", 0.3336, 0.6639, 0.5774], ["Ga", 0.3306, 0.1646, 0.574], ["Ga", 0.4994, 0.4986, 0.5772], ["Ga", 0.667, 0.8308, 0.5769], ["Ga", 0.4947, 0.9988, 0.577], ["Ga", 0.6691, 0.329, 0.5788], ["Ga", 0.8328, 0.6663, 0.5769], ["Ga", 0.8374, 0.1684, 0.5761], ["N", 0.1659, 0.6659, 0.5651], ["N", 0.3287, 0.9945, 0.5628], ["N", 0.1651, 0.1693, 0.5626], ["N", 0.3349, 0.4995, 0.563], ["N", 0.5004, 0.8335, 0.5653], ["N", 0.5036, 0.332, 0.5652], ["N", 0.6658, 0.6635, 0.5639], ["N", 0.8328, 0.0001, 0.5639], ["N", 0.6664, 0.163, 0.5644], ["N", 0.8312, 0.498, 0.5649], ["N", 0.9991, 0.8327, 0.5634], ["N", 0.0013, 0.3375, 0.5635], ["Ga", 0.1666, 0.6664, 0.5244], ["Ga", 0.3326, 0.9984, 0.5233], ["Ga", 0.1662, 0.1673, 0.5231], ["Ga", 0.3338, 0.5001, 0.5237], ["Ga", 0.5001, 0.8334, 0.5245], ["Ga", 0.5015, 0.334, 0.5243], ["Ga", 0.6665, 0.666, 0.524], ["Ga", 0.8329, 0.0, 0.5238], ["Ga", 0.6665, 0.1663, 0.5242], ["Ga", 0.8329, 0.4995, 0.5244], ["Ga", 0.0002, 0.833, 0.5236], ["Ga", 0.0005, 0.3344, 0.5237], ["N", 0.0, 0.5, 0.5109], ["N", 0.1667, 0.8333, 0.5109], ["N", 0.0, 0.0, 0.5109], ["N", 0.1667, 0.3333, 0.5109], ["N", 0.3333, 0.6667, 0.5109], ["N", 0.3333, 0.1667, 0.5109], ["N", 0.5, 0.5, 0.5109], ["N", 0.6667, 0.8333, 0.5109], ["N", 0.5, 0.0, 0.5109], ["N", 0.6667, 0.3333, 0.5109], ["N", 0.8333, 0.6667, 0.5109], ["N", 0.8333, 0.1667, 0.5109], ["Ga", 0.0, 0.5, 0.4706], ["Ga", 0.1667, 0.8333, 0.4706], ["Ga", 0.0, 0.0, 0.4706], ["Ga", 0.1667, 0.3333, 0.4706], ["Ga", 0.3333, 0.6667, 0.4706], ["Ga", 0.3333, 0.1667, 0.4706], ["Ga", 0.5, 0.5, 0.4706], ["Ga", 0.6667, 0.8333, 0.4706], ["Ga", 0.5, 0.0, 0.4706], ["Ga", 0.6667, 0.3333, 0.4706], ["Ga", 0.8333, 0.6667, 0.4706], ["Ga", 0.8333, 0.1667, 0.4706], ["N", 0.1667, 0.6667, 0.4574], ["N", 0.3333, 1.0, 0.4574], ["N", 0.1667, 0.1667, 0.4574], ["N", 0.3333, 0.5, 0.4574], ["N", 0.5, 0.8333, 0.4574], ["N", 0.5, 0.3333, 0.4574], ["N", 0.6667, 0.6667, 0.4574], ["N", 0.8333, 1.0, 0.4574], ["N", 0.6667, 0.1667, 0.4574], ["N", 0.8333, 0.5, 0.4574], ["N", 0.0, 0.8333, 0.4574], ["N", 1.0, 0.3333, 0.4574], ["Ga", 0.1667, 0.6667, 0.4172], ["Ga", 0.3333, 1.0, 0.4172], ["Ga", 0.1667, 0.1667, 0.4172], ["Ga", 0.3333, 0.5, 0.4172], ["Ga", 0.5, 0.8333, 0.4172], ["Ga", 0.5, 0.3333, 0.4172], ["Ga", 0.6667, 0.6667, 0.4172], ["Ga", 0.8333, 1.0, 0.4172], ["Ga", 0.6667, 0.1667, 0.4172], ["Ga", 0.8333, 0.5, 0.4172], ["Ga", 0.0, 0.8333, 0.4172], ["Ga", 1.0, 0.3333, 0.4172], ["N", 0.0, 0.5, 0.404], ["N", 0.1667, 0.8333, 0.404], ["N", 0.0, 0.0, 0.404], ["N", 0.1667, 0.3333, 0.404], ["N", 0.3333, 0.6667, 0.404], ["N", 0.3333, 0.1667, 0.404], ["N", 0.5, 0.5, 0.404], ["N", 0.6667, 0.8333, 0.404], ["N", 0.5, 0.0, 0.404], ["N", 0.6667, 0.3333, 0.404], ["N", 0.8333, 0.6667, 0.404], ["N", 0.8333, 0.1667, 0.404], ["Ga", 0.0, 0.5, 0.3637], ["Ga", 0.1667, 0.8333, 0.3637], ["Ga", 0.0, 0.0, 0.3637], ["Ga", 0.1667, 0.3333, 0.3637], ["Ga", 0.3333, 0.6667, 0.3637], ["Ga", 0.3333, 0.1667, 0.3637], ["Ga", 0.5, 0.5, 0.3637], ["Ga", 0.6667, 0.8333, 0.3637], ["Ga", 0.5, 0.0, 0.3637], ["Ga", 0.6667, 0.3333, 0.3637], ["Ga", 0.8333, 0.6667, 0.3637], ["Ga", 0.8333, 0.1667, 0.3637], ["N", 0.1667, 0.6667, 0.3505], ["N", 0.3333, 1.0, 0.3505], ["N", 0.1667, 0.1667, 0.3505], ["N", 0.3333, 0.5, 0.3505], ["N", 0.5, 0.8333, 0.3505], ["N", 0.5, 0.3333, 0.3505], ["N", 0.6667, 0.6667, 0.3505], ["N", 0.8333, 1.0, 0.3505], ["N", 0.6667, 0.1667, 0.3505], ["N", 0.8333, 0.5, 0.3505], ["N", 0.0, 0.8333, 0.3505], ["N", 1.0, 0.3333, 0.3505], ["H", 0.3333, 1.0, 0.3295], ["H", 0.1667, 0.1667, 0.3295], ["H", 0.3333, 0.5, 0.3295], ["H", 0.5, 0.8333, 0.3295], ["H", 0.6667, 0.6667, 0.3295], ["H", 0.6667, 0.1667, 0.3295], ["H", 0.8333, 0.5, 0.3295], ["H", 0.0, 0.8333, 0.3295], ["H", 1.0, 0.3333, 0.3295], ["Ga", 0.9996, 0.5029, 0.9991], ["Ga", 0.1672, 0.8446, 0.998], ["Ga", 0.989, 0.9919, 0.9994], ["Ga", 0.1661, 0.3323, 0.9966], ["Ga", 0.33, 0.6722, 0.9989], ["Ga", 0.3351, 0.1729, 0.0028], ["Ga", 0.5043, 0.5056, 0.0048], ["Ga", 0.6581, 0.8281, 0.9971], ["Ga", 0.4949, 0.0059, 0.0005], ["Ga", 0.6661, 0.3334, 0.9961], ["Ga", 0.8242, 0.6607, 0.0002], ["Ga", 0.8275, 0.1639, 0.9992], ["N", 0.1649, 0.673, 0.0122], ["N", 0.3308, 0.0034, 0.0148], ["N", 0.1596, 0.1638, 0.012], ["N", 0.3322, 0.5027, 0.0117], ["N", 0.4971, 0.838, 0.0123], ["N", 0.5079, 0.3417, 0.0147], ["N", 0.6663, 0.6727, 0.0146], ["N", 0.8243, 0.9956, 0.0126], ["N", 0.6643, 0.1696, 0.0131], ["N", 0.8313, 0.4962, 0.0134], ["N", 0.9943, 0.8275, 0.0129], ["N", 0.9999, 0.3329, 0.0111], ["Ga", 0.166, 0.668, 0.0525], ["Ga", 0.3329, 0.9994, 0.0539], ["Ga", 0.1648, 0.1661, 0.0527], ["Ga", 0.3319, 0.5002, 0.053], ["Ga", 0.5005, 0.8344, 0.0526], ["Ga", 0.5028, 0.3342, 0.0542], ["Ga", 0.6682, 0.669, 0.0542], ["Ga", 0.8315, 0.9989, 0.0527], ["Ga", 0.6665, 0.1679, 0.0528], ["Ga", 0.8325, 0.4985, 0.0528], ["Ga", 0.9997, 0.8322, 0.0529], ["Ga", 0.9998, 0.3332, 0.0522], ["N", 0.0, 0.5, 0.0666], ["N", 0.1667, 0.8333, 0.0666], ["N", 0.0, 0.0, 0.0666], ["N", 0.1667, 0.3333, 0.0666], ["N", 0.3333, 0.6667, 0.0666], ["N", 0.3333, 0.1667, 0.0666], ["N", 0.5, 0.5, 0.0666], ["N", 0.6667, 0.8333, 0.0666], ["N", 0.5, 0.0, 0.0666], ["N", 0.6667, 0.3333, 0.0666], ["N", 0.8333, 0.6667, 0.0666], ["N", 0.8333, 0.1667, 0.0666], ["Ga", 0.0, 0.5, 0.1069], ["Ga", 0.1667, 0.8333, 0.1069], ["Ga", 0.0, 0.0, 0.1069], ["Ga", 0.1667, 0.3333, 0.1069], ["Ga", 0.3333, 0.6667, 0.1069], ["Ga", 0.3333, 0.1667, 0.1069], ["Ga", 0.5, 0.5, 0.1069], ["Ga", 0.6667, 0.8333, 0.1069], ["Ga", 0.5, 0.0, 0.1069], ["Ga", 0.6667, 0.3333, 0.1069], ["Ga", 0.8333, 0.6667, 0.1069], ["Ga", 0.8333, 0.1667, 0.1069], ["N", 0.1667, 0.6667, 0.1201], ["N", 0.3333, 1.0, 0.1201], ["N", 0.1667, 0.1667, 0.1201], ["N", 0.3333, 0.5, 0.1201], ["N", 0.5, 0.8333, 0.1201], ["N", 0.5, 0.3333, 0.1201], ["N", 0.6667, 0.6667, 0.1201], ["N", 0.8333, 1.0, 0.1201], ["N", 0.6667, 0.1667, 0.1201], ["N", 0.8333, 0.5, 0.1201], ["N", 0.0, 0.8333, 0.1201], ["N", 1.0, 0.3333, 0.1201], ["Ga", 0.1667, 0.6667, 0.1604], ["Ga", 0.3333, 1.0, 0.1604], ["Ga", 0.1667, 0.1667, 0.1604], ["Ga", 0.3333, 0.5, 0.1604], ["Ga", 0.5, 0.8333, 0.1604], ["Ga", 0.5, 0.3333, 0.1604], ["Ga", 0.6667, 0.6667, 0.1604], ["Ga", 0.8333, 1.0, 0.1604], ["Ga", 0.6667, 0.1667, 0.1604], ["Ga", 0.8333, 0.5, 0.1604], ["Ga", 0.0, 0.8333, 0.1604], ["Ga", 1.0, 0.3333, 0.1604], ["N", 0.0, 0.5, 0.1736], ["N", 0.1667, 0.8333, 0.1736], ["N", 0.0, 0.0, 0.1736], ["N", 0.1667, 0.3333, 0.1736], ["N", 0.3333, 0.6667, 0.1736], ["N", 0.3333, 0.1667, 0.1736], ["N", 0.5, 0.5, 0.1736], ["N", 0.6667, 0.8333, 0.1736], ["N", 0.5, 0.0, 0.1736], ["N", 0.6667, 0.3333, 0.1736], ["N", 0.8333, 0.6667, 0.1736], ["N", 0.8333, 0.1667, 0.1736], ["Ga", 0.0, 0.5, 0.2138], ["Ga", 0.1667, 0.8333, 0.2138], ["Ga", 0.0, 0.0, 0.2138], ["Ga", 0.1667, 0.3333, 0.2138], ["Ga", 0.3333, 0.6667, 0.2138], ["Ga", 0.3333, 0.1667, 0.2138], ["Ga", 0.5, 0.5, 0.2138], ["Ga", 0.6667, 0.8333, 0.2138], ["Ga", 0.5, 0.0, 0.2138], ["Ga", 0.6667, 0.3333, 0.2138], ["Ga", 0.8333, 0.6667, 0.2138], ["Ga", 0.8333, 0.1667, 0.2138], ["N", 0.1667, 0.6667, 0.227], ["N", 0.3333, 1.0, 0.227], ["N", 0.1667, 0.1667, 0.227], ["N", 0.3333, 0.5, 0.227], ["N", 0.5, 0.8333, 0.227], ["N", 0.5, 0.3333, 0.227], ["N", 0.6667, 0.6667, 0.227], ["N", 0.8333, 1.0, 0.227], ["N", 0.6667, 0.1667, 0.227], ["N", 0.8333, 0.5, 0.227], ["N", 0.0, 0.8333, 0.227], ["N", 1.0, 0.3333, 0.227], ["H", 0.3333, 1.0, 0.248], ["H", 0.1667, 0.1667, 0.248], ["H", 0.3333, 0.5, 0.248], ["H", 0.5, 0.8333, 0.248], ["H", 0.6667, 0.6667, 0.248], ["H", 0.6667, 0.1667, 0.248], ["H", 0.8333, 0.5, 0.248], ["H", 0.0, 0.8333, 0.248], ["H", 1.0, 0.3333, 0.248], ["O", 0.4806, 0.2491, 0.7807], ["Ta", 0.6462, 0.0943, 0.938], ["O", 0.7001, 0.3196, 0.9581], ["O", 0.8259, 0.441, 0.7805], ["O", 0.0867, 0.2309, 0.8398], ["Ta", 0.0317, 0.8421, 0.8485], ["O", 0.7102, 0.1623, 0.6587], ["O", 0.2121, 0.9407, 0.9117], ["Ta", 0.0192, 0.0875, 0.872], ["O", 0.3368, 0.1669, 0.7168], ["O", 0.5082, 0.0129, 0.8643], ["O", 0.3505, 0.9116, 0.6604], ["Ta", 0.9816, 0.6575, 0.6438], ["O", 0.8275, 0.9721, 0.6605], ["Ta", 0.8378, 0.5155, 0.9444], ["O", 0.4772, 0.5833, 0.731], ["O", 0.0358, 0.835, 0.8103], ["Al", 0.8519, 0.4885, 0.8728], ["Ta", 0.0285, 0.9106, 0.9356], ["O", 0.9978, 0.3612, 0.6672], ["O", 0.1456, 0.8217, 0.617], ["O", 0.4788, 0.4933, 0.6151], ["O", 0.1403, 0.2585, 0.8966], ["Ta", 0.3271, 0.4859, 0.6334], ["O", 0.0471, 0.4424, 0.8076], ["O", 0.6979, 0.8164, 0.6138], ["Ta", 0.3469, 0.0982, 0.9401], ["O", 0.1731, 0.1186, 0.9393], ["O", 0.2909, 0.3024, 0.7567], ["O", 0.5921, 0.9134, 0.9267], ["O", 0.3964, 0.2682, 0.9174], ["Ta", 0.2743, 0.9971, 0.6361], ["O", 0.1834, 0.4082, 0.712], ["Ta", 0.9672, 0.304, 0.839], ["O", 0.3877, 0.5325, 0.9224], ["O", 0.5564, 0.3801, 0.6845], ["Ta", 0.0313, 0.5113, 0.7745], ["O", 0.6369, 0.565, 0.7688], ["O", 0.2021, 0.0566, 0.6648], ["O", 0.8659, 0.1423, 0.8675], ["Ta", 0.446, 0.7147, 0.9362], ["O", 0.2344, 0.5648, 0.7637], ["Al", 0.0193, 0.8257, 0.7753], ["O", 0.8162, 0.4755, 0.9074], ["Ta", 0.2998, 0.4667, 0.7432], ["O", 0.3326, 0.6397, 0.6144], ["O", 0.4044, 0.0085, 0.7559], ["O", 0.7249, 0.8575, 0.7122], ["Ta", 0.6508, 0.4062, 0.7703], ["O", 0.5762, 0.7361, 0.964], ["O", 0.9903, 0.5199, 0.9616], ["O", 0.964, 0.969, 0.9049], ["O", 0.9947, 0.9902, 0.6131], ["O", 0.8835, 0.4398, 0.7076], ["O", 0.1886, 0.9275, 0.9633], ["Ta", 0.983, 0.3421, 0.7081], ["O", 0.8588, 0.6888, 0.6148], ["O", 0.8622, 0.8112, 0.7595], ["Ta", 0.7125, 0.9814, 0.688], ["O", 0.481, 0.0353, 0.9628], ["O", 0.8265, 0.496, 0.6609], ["O", 0.4035, 0.2301, 0.9685], ["O", 0.1888, 0.3479, 0.9595], ["O", 0.1765, 0.3527, 0.6136], ["Ta", 0.689, 0.7325, 0.7432], ["Ta", 0.3238, 0.1399, 0.7554], ["O", 0.6479, 0.3658, 0.7335], ["O", 0.3519, 0.7665, 0.9044], ["O", 0.6957, 0.3319, 0.8614], ["O", 0.7396, 0.5793, 0.9671], ["O", 0.5833, 0.8281, 0.7576], ["O", 0.1519, 0.9944, 0.7627], ["O", 0.4702, 0.0762, 0.9139], ["Ta", 0.3313, 0.7518, 0.6774], ["O", 0.2045, 0.8366, 0.8606], ["Al", 0.5788, 0.1496, 0.6363], ["O", 0.3278, 0.5902, 0.6665], ["Ta", 0.4774, 0.9024, 0.7413], ["O", 0.7484, 0.6344, 0.7143], ["O", 0.9749, 0.5044, 0.617], ["Ta", 0.7344, 0.476, 0.6996], ["O", 0.3136, 0.693, 0.9614], ["O", 0.5975, 0.0244, 0.7167], ["O", 0.9761, 0.4354, 0.8635], ["O", 0.4529, 0.1756, 0.6522], ["Ta", 0.3624, 0.2307, 0.6789], ["Ta", 0.6913, 0.1642, 0.8666], ["O", 0.8815, 0.2099, 0.6134], ["O", 0.6917, 0.3004, 0.6165], ["Ta", 0.8677, 0.3233, 0.6389], ["O", 0.7793, 0.2044, 0.8274], ["O", 0.0525, 0.6879, 0.7658], ["O", 0.9248, 0.9229, 0.9646], ["O", 0.3417, 0.7717, 0.7168], ["O", 0.3086, 0.3457, 0.6636], ["O", 0.7861, 0.1207, 0.9626], ["O", 0.1554, 0.042, 0.8611], ["O", 0.4656, 0.017, 0.6141], ["O", 0.9851, 0.3702, 0.7477], ["O", 0.735, 0.1866, 0.9049], ["Ta", 0.2621, 0.3209, 0.9262], ["Ta", 0.8563, 0.8602, 0.6343], ["O", 0.9112, 0.6551, 0.8587], ["O", 0.5382, 0.8543, 0.6729], ["O", 0.2858, 0.122, 0.6097], ["O", 0.9039, 0.9117, 0.8516], ["O", 0.9494, 0.7182, 0.9325], ["Ta", 0.3382, 0.9107, 0.8889], ["O", 0.1301, 0.6739, 0.666], ["O", 0.8707, 0.1541, 0.7052], ["O", 0.942, 0.7867, 0.6608]]}, "structure_after_r2scan": {"lattice_angstrom": [[9.567, 5.524, 0.0], [-9.567, 5.524, 0.0], [0.0, 0.0, 48.581]], "sites_fractional": [["Ga", 0.0009, 0.5002, 0.5777], ["Ga", 0.1643, 0.831, 0.5773], ["Ga", 0.0038, 0.0018, 0.5755], ["Ga", 0.1678, 0.3342, 0.5766], ["Ga", 0.3353, 0.6637, 0.5783], ["Ga", 0.3323, 0.1646, 0.5748], ["Ga", 0.5011, 0.4982, 0.5776], ["Ga", 0.6689, 0.8305, 0.5776], ["Ga", 0.4969, 0.9989, 0.5772], ["Ga", 0.6714, 0.329, 0.5791], ["Ga", 0.8344, 0.6658, 0.5771], ["Ga", 0.8387, 0.1677, 0.5764], ["N", 0.168, 0.6659, 0.5653], ["N", 0.3302, 0.9947, 0.5632], ["N", 0.1667, 0.1688, 0.5631], ["N", 0.3361, 0.4992, 0.5635], ["N", 0.502, 0.833, 0.5657], ["N", 0.5052, 0.3317, 0.5654], ["N", 0.6673, 0.6635, 0.5642], ["N", 0.8345, 0.9994, 0.5642], ["N", 0.6681, 0.1629, 0.5645], ["N", 0.8331, 0.4979, 0.565], ["N", 0.0009, 0.8326, 0.5637], ["N", 0.0028, 0.337, 0.5638], ["Ga", 0.167, 0.6665, 0.5244], ["Ga", 0.3327, 0.9986, 0.5235], ["Ga", 0.1664, 0.1674, 0.5233], ["Ga", 0.3338, 0.5001, 0.5239], ["Ga", 0.5003, 0.8332, 0.5246], ["Ga", 0.5017, 0.3339, 0.5244], ["Ga", 0.6666, 0.6661, 0.5241], ["Ga", 0.8331, 0.9998, 0.5239], ["Ga", 0.6667, 0.1663, 0.5242], ["Ga", 0.833, 0.4995, 0.5244], ["Ga", 0.0004, 0.8331, 0.5237], ["Ga", 0.0008, 0.3344, 0.5238], ["N", 0.0, 0.5, 0.5109], ["N", 0.1667, 0.8333, 0.5109], ["N", 0.0, 0.0, 0.5109], ["N", 0.1667, 0.3333, 0.5109], ["N", 0.3333, 0.6667, 0.5109], ["N", 0.3333, 0.1667, 0.5109], ["N", 0.5, 0.5, 0.5109], ["N", 0.6667, 0.8333, 0.5109], ["N", 0.5, 0.0, 0.5109], ["N", 0.6667, 0.3333, 0.5109], ["N", 0.8333, 0.6667, 0.5109], ["N", 0.8333, 0.1667, 0.5109], ["Ga", 0.0, 0.5, 0.4706], ["Ga", 0.1667, 0.8333, 0.4706], ["Ga", 0.0, 0.0, 0.4706], ["Ga", 0.1667, 0.3333, 0.4706], ["Ga", 0.3333, 0.6667, 0.4706], ["Ga", 0.3333, 0.1667, 0.4706], ["Ga", 0.5, 0.5, 0.4706], ["Ga", 0.6667, 0.8333, 0.4706], ["Ga", 0.5, 0.0, 0.4706], ["Ga", 0.6667, 0.3333, 0.4706], ["Ga", 0.8333, 0.6667, 0.4706], ["Ga", 0.8333, 0.1667, 0.4706], ["N", 0.1667, 0.6667, 0.4574], ["N", 0.3333, 1.0, 0.4574], ["N", 0.1667, 0.1667, 0.4574], ["N", 0.3333, 0.5, 0.4574], ["N", 0.5, 0.8333, 0.4574], ["N", 0.5, 0.3333, 0.4574], ["N", 0.6667, 0.6667, 0.4574], ["N", 0.8333, 1.0, 0.4574], ["N", 0.6667, 0.1667, 0.4574], ["N", 0.8333, 0.5, 0.4574], ["N", 0.0, 0.8333, 0.4574], ["N", 1.0, 0.3333, 0.4574], ["Ga", 0.1667, 0.6667, 0.4172], ["Ga", 0.3333, 1.0, 0.4172], ["Ga", 0.1667, 0.1667, 0.4172], ["Ga", 0.3333, 0.5, 0.4172], ["Ga", 0.5, 0.8333, 0.4172], ["Ga", 0.5, 0.3333, 0.4172], ["Ga", 0.6667, 0.6667, 0.4172], ["Ga", 0.8333, 1.0, 0.4172], ["Ga", 0.6667, 0.1667, 0.4172], ["Ga", 0.8333, 0.5, 0.4172], ["Ga", 0.0, 0.8333, 0.4172], ["Ga", 1.0, 0.3333, 0.4172], ["N", 0.0, 0.5, 0.404], ["N", 0.1667, 0.8333, 0.404], ["N", 0.0, 0.0, 0.404], ["N", 0.1667, 0.3333, 0.404], ["N", 0.3333, 0.6667, 0.404], ["N", 0.3333, 0.1667, 0.404], ["N", 0.5, 0.5, 0.404], ["N", 0.6667, 0.8333, 0.404], ["N", 0.5, 0.0, 0.404], ["N", 0.6667, 0.3333, 0.404], ["N", 0.8333, 0.6667, 0.404], ["N", 0.8333, 0.1667, 0.404], ["Ga", 0.0, 0.5, 0.3637], ["Ga", 0.1667, 0.8333, 0.3637], ["Ga", 0.0, 0.0, 0.3637], ["Ga", 0.1667, 0.3333, 0.3637], ["Ga", 0.3333, 0.6667, 0.3637], ["Ga", 0.3333, 0.1667, 0.3637], ["Ga", 0.5, 0.5, 0.3637], ["Ga", 0.6667, 0.8333, 0.3637], ["Ga", 0.5, 0.0, 0.3637], ["Ga", 0.6667, 0.3333, 0.3637], ["Ga", 0.8333, 0.6667, 0.3637], ["Ga", 0.8333, 0.1667, 0.3637], ["N", 0.1667, 0.6667, 0.3505], ["N", 0.3333, 1.0, 0.3505], ["N", 0.1667, 0.1667, 0.3505], ["N", 0.3333, 0.5, 0.3505], ["N", 0.5, 0.8333, 0.3505], ["N", 0.5, 0.3333, 0.3505], ["N", 0.6667, 0.6667, 0.3505], ["N", 0.8333, 1.0, 0.3505], ["N", 0.6667, 0.1667, 0.3505], ["N", 0.8333, 0.5, 0.3505], ["N", 0.0, 0.8333, 0.3505], ["N", 1.0, 0.3333, 0.3505], ["H", 0.3333, 1.0, 0.3295], ["H", 0.1667, 0.1667, 0.3295], ["H", 0.3333, 0.5, 0.3295], ["H", 0.5, 0.8333, 0.3295], ["H", 0.6667, 0.6667, 0.3295], ["H", 0.6667, 0.1667, 0.3295], ["H", 0.8333, 0.5, 0.3295], ["H", 0.0, 0.8333, 0.3295], ["H", 1.0, 0.3333, 0.3295], ["Ga", 0.0001, 0.5028, 0.9999], ["Ga", 0.1682, 0.8446, 0.9988], ["Ga", 0.9902, 0.9921, 0.0001], ["Ga", 0.1677, 0.3327, 0.9972], ["Ga", 0.3311, 0.6719, 0.9994], ["Ga", 0.3359, 0.1726, 0.0035], ["Ga", 0.5068, 0.5073, 0.0036], ["Ga", 0.6588, 0.8273, 0.998], ["Ga", 0.4963, 0.0062, 0.0009], ["Ga", 0.6663, 0.3336, 0.9968], ["Ga", 0.8245, 0.6594, 0.001], ["Ga", 0.8283, 0.164, 0.9999], ["N", 0.1659, 0.6731, 0.0123], ["N", 0.3322, 0.0035, 0.015], ["N", 0.1606, 0.1638, 0.0123], ["N", 0.3339, 0.503, 0.0118], ["N", 0.4981, 0.8381, 0.0125], ["N", 0.5084, 0.343, 0.0147], ["N", 0.6676, 0.6727, 0.015], ["N", 0.8254, 0.9957, 0.0129], ["N", 0.6651, 0.1697, 0.0134], ["N", 0.8322, 0.4955, 0.0139], ["N", 0.9952, 0.8273, 0.0131], ["N", 0.0011, 0.333, 0.0114], ["Ga", 0.1662, 0.668, 0.0527], ["Ga", 0.3331, 0.9994, 0.0541], ["Ga", 0.1649, 0.1662, 0.0529], ["Ga", 0.3327, 0.5003, 0.0529], ["Ga", 0.5004, 0.8344, 0.0527], ["Ga", 0.5031, 0.335, 0.0541], ["Ga", 0.6678, 0.6685, 0.0543], ["Ga", 0.8315, 0.9989, 0.0529], ["Ga", 0.6665, 0.1679, 0.053], ["Ga", 0.8325, 0.4985, 0.0532], ["Ga", 0.9997, 0.832, 0.053], ["Ga", 0.0, 0.3332, 0.0523], ["N", 0.0, 0.5, 0.0666], ["N", 0.1667, 0.8333, 0.0666], ["N", 0.0, 0.0, 0.0666], ["N", 0.1667, 0.3333, 0.0666], ["N", 0.3333, 0.6667, 0.0666], ["N", 0.3333, 0.1667, 0.0666], ["N", 0.5, 0.5, 0.0666], ["N", 0.6667, 0.8333, 0.0666], ["N", 0.5, 0.0, 0.0666], ["N", 0.6667, 0.3333, 0.0666], ["N", 0.8333, 0.6667, 0.0666], ["N", 0.8333, 0.1667, 0.0666], ["Ga", 0.0, 0.5, 0.1069], ["Ga", 0.1667, 0.8333, 0.1069], ["Ga", 0.0, 0.0, 0.1069], ["Ga", 0.1667, 0.3333, 0.1069], ["Ga", 0.3333, 0.6667, 0.1069], ["Ga", 0.3333, 0.1667, 0.1069], ["Ga", 0.5, 0.5, 0.1069], ["Ga", 0.6667, 0.8333, 0.1069], ["Ga", 0.5, 0.0, 0.1069], ["Ga", 0.6667, 0.3333, 0.1069], ["Ga", 0.8333, 0.6667, 0.1069], ["Ga", 0.8333, 0.1667, 0.1069], ["N", 0.1667, 0.6667, 0.1201], ["N", 0.3333, 1.0, 0.1201], ["N", 0.1667, 0.1667, 0.1201], ["N", 0.3333, 0.5, 0.1201], ["N", 0.5, 0.8333, 0.1201], ["N", 0.5, 0.3333, 0.1201], ["N", 0.6667, 0.6667, 0.1201], ["N", 0.8333, 1.0, 0.1201], ["N", 0.6667, 0.1667, 0.1201], ["N", 0.8333, 0.5, 0.1201], ["N", 0.0, 0.8333, 0.1201], ["N", 1.0, 0.3333, 0.1201], ["Ga", 0.1667, 0.6667, 0.1604], ["Ga", 0.3333, 1.0, 0.1604], ["Ga", 0.1667, 0.1667, 0.1604], ["Ga", 0.3333, 0.5, 0.1604], ["Ga", 0.5, 0.8333, 0.1604], ["Ga", 0.5, 0.3333, 0.1604], ["Ga", 0.6667, 0.6667, 0.1604], ["Ga", 0.8333, 1.0, 0.1604], ["Ga", 0.6667, 0.1667, 0.1604], ["Ga", 0.8333, 0.5, 0.1604], ["Ga", 0.0, 0.8333, 0.1604], ["Ga", 1.0, 0.3333, 0.1604], ["N", 0.0, 0.5, 0.1736], ["N", 0.1667, 0.8333, 0.1736], ["N", 0.0, 0.0, 0.1736], ["N", 0.1667, 0.3333, 0.1736], ["N", 0.3333, 0.6667, 0.1736], ["N", 0.3333, 0.1667, 0.1736], ["N", 0.5, 0.5, 0.1736], ["N", 0.6667, 0.8333, 0.1736], ["N", 0.5, 0.0, 0.1736], ["N", 0.6667, 0.3333, 0.1736], ["N", 0.8333, 0.6667, 0.1736], ["N", 0.8333, 0.1667, 0.1736], ["Ga", 0.0, 0.5, 0.2138], ["Ga", 0.1667, 0.8333, 0.2138], ["Ga", 0.0, 0.0, 0.2138], ["Ga", 0.1667, 0.3333, 0.2138], ["Ga", 0.3333, 0.6667, 0.2138], ["Ga", 0.3333, 0.1667, 0.2138], ["Ga", 0.5, 0.5, 0.2138], ["Ga", 0.6667, 0.8333, 0.2138], ["Ga", 0.5, 0.0, 0.2138], ["Ga", 0.6667, 0.3333, 0.2138], ["Ga", 0.8333, 0.6667, 0.2138], ["Ga", 0.8333, 0.1667, 0.2138], ["N", 0.1667, 0.6667, 0.227], ["N", 0.3333, 1.0, 0.227], ["N", 0.1667, 0.1667, 0.227], ["N", 0.3333, 0.5, 0.227], ["N", 0.5, 0.8333, 0.227], ["N", 0.5, 0.3333, 0.227], ["N", 0.6667, 0.6667, 0.227], ["N", 0.8333, 1.0, 0.227], ["N", 0.6667, 0.1667, 0.227], ["N", 0.8333, 0.5, 0.227], ["N", 0.0, 0.8333, 0.227], ["N", 1.0, 0.3333, 0.227], ["H", 0.3333, 1.0, 0.248], ["H", 0.1667, 0.1667, 0.248], ["H", 0.3333, 0.5, 0.248], ["H", 0.5, 0.8333, 0.248], ["H", 0.6667, 0.6667, 0.248], ["H", 0.6667, 0.1667, 0.248], ["H", 0.8333, 0.5, 0.248], ["H", 0.0, 0.8333, 0.248], ["H", 1.0, 0.3333, 0.248], ["O", 0.489, 0.2421, 0.7802], ["Ta", 0.6484, 0.0944, 0.9385], ["O", 0.6986, 0.316, 0.9585], ["O", 0.8325, 0.432, 0.7816], ["O", 0.092, 0.2281, 0.8406], ["Ta", 0.0346, 0.8365, 0.8485], ["O", 0.717, 0.1656, 0.6591], ["O", 0.2143, 0.9354, 0.9125], ["Ta", 0.0236, 0.0832, 0.8727], ["O", 0.3479, 0.1667, 0.7169], ["O", 0.5125, 0.0105, 0.8645], ["O", 0.3568, 0.9131, 0.6613], ["Ta", 0.9889, 0.6564, 0.6437], ["O", 0.8363, 0.9666, 0.6618], ["Ta", 0.8354, 0.5122, 0.9449], ["O", 0.4837, 0.5738, 0.7323], ["O", 0.0392, 0.831, 0.8103], ["Al", 0.8545, 0.4834, 0.8733], ["Ta", 0.0311, 0.9095, 0.9365], ["O", 0.0022, 0.356, 0.6673], ["O", 0.1511, 0.8214, 0.6174], ["O", 0.4839, 0.4947, 0.6157], ["O", 0.1388, 0.2544, 0.8969], ["Ta", 0.3305, 0.484, 0.6337], ["O", 0.056, 0.4457, 0.8084], ["O", 0.7011, 0.8185, 0.6145], ["Ta", 0.3498, 0.0981, 0.9401], ["O", 0.1764, 0.1175, 0.9393], ["O", 0.2943, 0.2936, 0.7584], ["O", 0.5949, 0.9116, 0.9287], ["O", 0.4007, 0.27, 0.9181], ["Ta", 0.2818, 0.9974, 0.6364], ["O", 0.1872, 0.3974, 0.7123], ["Ta", 0.9721, 0.3006, 0.8396], ["O", 0.3883, 0.5292, 0.923], ["O", 0.5672, 0.3784, 0.6854], ["Ta", 0.0373, 0.505, 0.7749], ["O", 0.6472, 0.559, 0.7692], ["O", 0.2114, 0.0555, 0.6655], ["O", 0.8691, 0.1375, 0.8675], ["Ta", 0.4482, 0.712, 0.9368], ["O", 0.2415, 0.5549, 0.7642], ["Al", 0.0253, 0.8206, 0.7754], ["O", 0.8195, 0.4746, 0.9079], ["Ta", 0.3043, 0.4561, 0.7436], ["O", 0.3347, 0.6402, 0.6155], ["O", 0.4081, 0.9982, 0.7561], ["O", 0.7314, 0.8539, 0.713], ["Ta", 0.6603, 0.3993, 0.7701], ["O", 0.5736, 0.728, 0.9653], ["O", 0.9862, 0.5166, 0.9625], ["O", 0.9665, 0.9685, 0.9055], ["O", 0.0003, 0.9897, 0.6137], ["O", 0.906, 0.4532, 0.7085], ["O", 0.1886, 0.9276, 0.9641], ["Ta", 0.9905, 0.3406, 0.7087], ["O", 0.861, 0.6867, 0.615], ["O", 0.8664, 0.8062, 0.7605], ["Ta", 0.7209, 0.9777, 0.6891], ["O", 0.4831, 0.0342, 0.9631], ["O", 0.8371, 0.4923, 0.6611], ["O", 0.4039, 0.2248, 0.9692], ["O", 0.1944, 0.3457, 0.9602], ["O", 0.1781, 0.3505, 0.6145], ["Ta", 0.6929, 0.7254, 0.7444], ["Ta", 0.331, 0.1336, 0.7554], ["O", 0.6645, 0.3622, 0.7332], ["O", 0.3549, 0.7666, 0.905], ["O", 0.6971, 0.3288, 0.8624], ["O", 0.7341, 0.5703, 0.9685], ["O", 0.588, 0.8179, 0.7584], ["O", 0.1591, 0.9883, 0.7628], ["O", 0.4721, 0.0739, 0.914], ["Ta", 0.3407, 0.7515, 0.6769], ["O", 0.2062, 0.831, 0.8608], ["Al", 0.5866, 0.1509, 0.6362], ["O", 0.3319, 0.5854, 0.6673], ["Ta", 0.4792, 0.8909, 0.7418], ["O", 0.7572, 0.6309, 0.7149], ["O", 0.9816, 0.5034, 0.6169], ["Ta", 0.7469, 0.4756, 0.6998], ["O", 0.3157, 0.691, 0.9618], ["O", 0.6023, 0.0142, 0.7179], ["O", 0.9777, 0.4278, 0.8648], ["O", 0.4616, 0.1746, 0.6527], ["Ta", 0.3731, 0.2317, 0.6792], ["Ta", 0.6952, 0.1619, 0.8666], ["O", 0.8831, 0.2038, 0.6136], ["O", 0.6972, 0.3015, 0.6166], ["Ta", 0.8751, 0.3219, 0.639], ["O", 0.7863, 0.2058, 0.8274], ["O", 0.0583, 0.6818, 0.7666], ["O", 0.9291, 0.9263, 0.9651], ["O", 0.3444, 0.7639, 0.7162], ["O", 0.3195, 0.3473, 0.6639], ["O", 0.7866, 0.1218, 0.9633], ["O", 0.1591, 0.0361, 0.8622], ["O", 0.4714, 0.0166, 0.6145], ["O", 0.99, 0.3593, 0.7483], ["O", 0.737, 0.1841, 0.9048], ["Ta", 0.2631, 0.3193, 0.9263], ["Ta", 0.8604, 0.8572, 0.6343], ["O", 0.9152, 0.65, 0.859], ["O", 0.5454, 0.8521, 0.6734], ["O", 0.2946, 0.127, 0.6108], ["O", 0.9077, 0.9054, 0.8525], ["O", 0.9458, 0.7162, 0.9348], ["Ta", 0.341, 0.909, 0.8891], ["O", 0.1364, 0.6744, 0.6658], ["O", 0.8711, 0.1522, 0.7062], ["O", 0.9453, 0.7816, 0.6611]]}, "definitions": "The barrier for holes is the channel's valence edge less the insulator's, and that for electrons is the insulator's conduction edge less the channel's. By our own rule, the glass's valence edge passes over one filled level for every 20 anions, which in oxides usually puts it 0.2 to 0.7 eV under the highest, and with nitrogen can put it further. Its conduction edge passes over up to as many empty levels that are spread over fewer than ten atoms.", "run_times": ["r²SCAN and HSE06 on the channel's crystal (4 atoms): 11 s on 16 vCPUs (Intel Xeon).", "melt, quench and vibrations of the glass with PET-MAD, 6 runs (102 atoms): 797 to 1,451 s each on 4 vCPUs (AMD EPYC, Intel Xeon).", "r²SCAN relaxation of the glass in the DFT code, 6 runs (102 atoms): 92 to 294 s each on 16 vCPUs (AMD EPYC).", "levels of the glass in the DFT code, once with HSE06 and twice with dielectric-dependent PBE0, 6 runs (102 atoms): 207 to 438 s each on 16 vCPUs (AMD EPYC, Intel Xeon).", "melt and quench of the insulator on the channel with PET-MAD, 10 runs (279 atoms): 1,148 to 1,778 s each on 16 vCPUs (AMD EPYC, Intel Xeon).", "r²SCAN relaxation of the stack in the DFT code, 10 runs (369 atoms): 401 to 1,709 s each on 16 vCPUs (AMD EPYC, Intel Xeon)."]}